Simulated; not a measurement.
{"formula": "FeCuSb6", "space_group": "C2/m", "property": "electric field gradients and quadrupole couplings", "method": {"name": "r²SCAN", "program": "dft", "known_error": "In our tests on 74 crystals, none a known magnet or with a U, 83 quadrupole couplings lay typically 10% from the measured ones, but small ones can be far off, and in four salts with nearly degenerate d orbitals Fe's Mössbauer splittings were mostly 1.6 to 3 times too large."}, "notes": ["The gradients are for atoms at rest. Vzz is the tensor's principal value of largest size. A coupling is the size of eQVzz/h, for the isotope's tabulated quadrupole moment Q (Stone, IAEA, INDC(NDS)-0833, 2021). A site's number counts its element's sites in the structure's order.", "Spin–orbit coupling is left out, which can move the gradients at and beside Sb. In our tests it moved some heavy elements' by next to nothing, and Bi's in Bi₂Se₃ by over half.", "The gradients are those of the magnetic state, whose order, uneven filling of the orbitals or slight distortion can give a site a gradient or an asymmetry that the structure's symmetry forbids. Where it makes a site's atoms differ, the largest is given. An NQR line leaves out the hyperfine field of that order, which would split it.", "The remaining notes are on the crystal's structure and ground state.", "r²SCAN puts the magnetic metals Cr, Fe and Co too low in energy beside many of their compounds, so one that has been made can seem unstable, most of all where that element is among its competing phases.", "r²SCAN can give a metal moments that are too large, or that the real one lacks, and can choose the wrong order."], "caution": "The crystal's structure or ground state is in some doubt; see the notes after the results.", "structure": {"cell": {"a": 13.024, "b": 9.187, "c": 9.226, "beta": 134.62}, "sites": [["Fe", "4e", 0.25, 0.25, 0], ["Cu", "4f", 0.25, 0.25, 0.5], ["Sb", "4i", 0.1519, 0, 0.3082], ["Sb", "4i", 0.1721, 0, 0.0146], ["Sb", "8j", 0.0088, 0.3423, 0.8476], ["Sb", "8j", 0.1562, 0.1622, 0.6652]], "relaxed_in": "r²SCAN", "starting_structure": "a calculated one from the Alexandria database"}, "values": {"sites": {"Fe": {"Vzz_1e21_V_per_m2": -1.88, "asymmetry": 0.64}, "Cu": {"Vzz_1e21_V_per_m2": -0.73, "asymmetry": 0.66, "Vzz_axis": "at 73° to its shortest bond (to Sb)", "isotope": "63Cu", "quadrupole_coupling_size_MHz": 3.89, "highest_NQR_line_MHz": 2.08}, "Sb1": {"Vzz_1e21_V_per_m2": -5.0, "asymmetry": 0.29, "isotope": "121Sb", "quadrupole_coupling_size_MHz": 65.6, "highest_NQR_line_MHz": 19.4}, "Sb2": {"Vzz_1e21_V_per_m2": -26.9, "asymmetry": 0.59, "isotope": "121Sb", "quadrupole_coupling_size_MHz": 354, "highest_NQR_line_MHz": 100}, "Sb3": {"Vzz_1e21_V_per_m2": -18.8, "asymmetry": 0.25, "isotope": "121Sb", "quadrupole_coupling_size_MHz": 247, "highest_NQR_line_MHz": 73.2}, "Sb4": {"Vzz_1e21_V_per_m2": -17.0, "asymmetry": 0.41, "isotope": "121Sb", "quadrupole_coupling_size_MHz": 224, "highest_NQR_line_MHz": 65.0}}}, "ground_state": {"method": "r²SCAN", "program": "dft", "energy_above_hull_meV_per_atom": 64, "magnetic_order": "ferromagnetic", "kind_of_order_is_decided_in_this_method": false}, "notes_on_the_results": {"notes": ["By Löwdin's projections, Cu's d orbitals hold 9.66 electrons, and dxy + dx²−y² − (dxz + dyz)/2 − dz² is −0.03, with z along the axis of Vzz. These counts move charge from anions to cations, so they compare only between sites with like neighbours, and to about 0.03 electron. A positive imbalance makes Vzz more positive, but uneven p orbitals, which aren't counted, often outweigh it.", "At Fe, Sb1, Sb2, Sb3 and Sb4, a coarser mesh of k-points may change the gradient by up to a quarter, or by 0.04 × 10²¹ V/m² where it is small.", "The remaining notes are on the crystal's structure and ground state.", "The magnetic order is undecided, since the lowest states are too close to rank with confidence."]}, "run_times": {"this_property": ["r²SCAN single point with electric field gradients, 2 runs (16 atoms, spin-polarised): 2.6 min (252 k-points) and 3.5 min (500 k-points) on 16 vCPUs (Intel Xeon).", "r²SCAN single point (16 atoms, 252 k-points, spin-polarised): 3.0 min on 16 vCPUs (Intel Xeon).", "Together these used 2.4 vCPU-hours."]}}